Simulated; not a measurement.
{"property": "binding energies and charge levels of a defect pair", "host": "crystalline InGaZnO₄, with Ga and Zn ordered in rows", "formula": "InGaZnO4", "space_group": "P2/m", "defect": "N on a site of O next to Si on a site of Ga", "symbol": "N_O–Si_Ga", "method": "The defects' values and the gaps are calculated by DFT, and not measured. The main ones are the hybrid HSE06's, with PBE0's and r²SCAN's beside them where those were obtained. The program is the DFT code, a plane-wave PAW code, at 420 eV, with one mean-value k-point in each supercell. In every functional the cell is held at r²SCAN's lattice, and the host's sites and the distances between them are r²SCAN's. At each charge r²SCAN relaxed many starts in the small cell (sites, bonds made or broken, spins and random moves), and the best of those in the main cell. HSE06 then relaxed the best few at the charges that might be stable, with further starts where a carrier might settle on one atom. PBE0, whose gap is wider, relaxed HSE06's lowest states again. Charged cells have Kumagai and Oba's correction (Phys. Rev. B 89, 195205), by our own code, with the static permittivity. Band edges are the perfect crystal's in the same functional, a hybrid's from a coarse mesh plus r²SCAN's change to a fine one, and they aren't shifted to the measured gap. As a check of the size, r²SCAN's lowest structures were relaxed again in the large cell. There is no spin–orbit coupling, dispersion term or vibrational energy. Each run's spin is collinear and fixed. Open shells with no net spin were tried only on dangling bonds in a covalent crystal, or where some moments had turned over by themselves. Holes on separate anions were mostly tried only with parallel spins, so their net spin is undecided.", "known_error": "Against 60 measured levels of pairs, most of them in Si and none a deep one in an oxide, this method's HSE06 missed by 0.09 eV on average and by at most 0.42, so close levels or spins may be in the wrong order, and 14 of the 60 came out metastable or at or beyond a band's edge. Against 18 measured binding energies HSE06 missed by 0.21 eV on average and by at most 0.74, nearly always binding too strongly. Other functionals' values weren't checked against measurements. Levels in wide-gap oxides and nitrides are probably less sure, since they move with the share of exact exchange. The large cell moved about 95% of r²SCAN's levels and bindings by 0.09 eV or less, though it tends to move a layered host's further. Searching 61 defects again, with three times the random moves, found a lower state in HSE06 for 5 of them, by 0.2 to 0.5 eV, and at 7 of 183 stable charges.", "definitions": "The two parts are nearest neighbours of their kinds of site, and an interstitial lies beside its partner or on an atom beside it. A binding energy is the separate parts' energy less the pair's, so it's positive where they attract. At a fixed charge the parts share it in the cheapest way that their counted states allow, which may leave a hole (h⁺) or an electron (e⁻) to the crystal. At a given Fermi level each has its own stable charge, and electrons come and go at that level. A neutral defect is the lowest of its neutral state and its charged ones with their carriers given to the crystal, at the band's edge or self-trapped. Each charge has the lowest sites, shape and spin that were found for it, so a level may join states on unlike sites. Levels are thermodynamic. Stable charges, structures and unlabelled values are HSE06's. A level at or just beyond an edge is of a localised state, and may lie inside the real gap, above all where HSE06's is too narrow. Another functional's values are for the same charges, from its own valence band, and may lie outside its own gap. They're left out where no such state was obtained in it, or its lowest isn't counted. A state isn't counted if a carrier has over 30% of its weight spread on the far half of the atoms, so shallow, hydrogen-like levels are missing, and such a donor or acceptor shows as charged across the gap. Nor is one in which the host breaks down at an extreme charge, by joining its anions with more holes than the parts bring or by further atoms leaving their sites, though most that have a milder charge's shape do count, as do most pairs with v_O at +2. Such states weren't searched in full. A state's energy is its cell's less the perfect cell's, with its electrons exchanged at the valence band's top and no reservoir for its atoms. Its nearest atoms are in Å from its middle. An atom's moment is the spin in its share of the cell, which can be a neighbour's dangling bond's. A small v is a vacancy.", "notes_with_values_in_HSE06_unless_they_name_another_method": ["Some of these results are doubtful; see the notes after them."], "band_gap_eV": {"HSE06": 2.98, "PBE0": 3.68, "r2SCAN": 1.78}, "binding_energies": {"at_fixed_charge": [{"reaction": "N_O(+2) + Si_Ga(+1) → N_O–Si_Ga(+3)", "binding_eV": {"HSE06": -0.35, "PBE0": -0.36, "r2SCAN": -0.41, "r2SCAN_in_the_large_cell": -0.47}}, {"reaction": "N_O(+1) + Si_Ga(+1) → N_O–Si_Ga(+2)", "binding_eV": {"HSE06": 0.27}}, {"reaction": "N_O(0) + Si_Ga(+1) → N_O–Si_Ga(+1)", "binding_eV": {"HSE06": 0.02, "PBE0": 0.02, "r2SCAN": 0.02, "r2SCAN_in_the_large_cell": 0.02}}, {"reaction": "N_O(-1) + Si_Ga(+1) → N_O–Si_Ga(0)", "binding_eV": {"HSE06": 0.64, "PBE0": 0.64, "r2SCAN": 0.64, "r2SCAN_in_the_large_cell": 0.64}}], "by_fermi_level_in_HSE06": [{"fermi_level": "the valence band's top", "reaction": "N_O(+5) + Si_Ga(+1) + 3 e⁻ → N_O–Si_Ga(+3)", "binding_eV": {"HSE06": -3.03}}, {"fermi_level": "mid-gap", "reaction": "N_O(0) + Si_Ga(+1) → N_O–Si_Ga(+1)", "binding_eV": {"HSE06": 0.02}}, {"fermi_level": "the conduction band's bottom", "reaction": "N_O(-1) + Si_Ga(+1) → N_O–Si_Ga(0)", "binding_eV": {"HSE06": 0.64}}], "between_neutral_defects_in_HSE06": {"binding_eV": {"HSE06": 1.5}, "with_their_carriers_in_the_crystal": ["Si_Ga(+1)"]}, "further_apart_in_r2SCAN": {"charge": 0, "about": "Some pairings beyond nearest neighbours, on the nearest pair's kinds of site, each relaxed once at its spin, with no search. A negative energy means that it's bound more strongly.", "pairings": [{"sites_apart_Å": 3.94, "energy_above_the_nearest_pair_eV": {"r2SCAN": 0.14}}, {"sites_apart_Å": 3.94, "energy_above_the_nearest_pair_eV": {"r2SCAN": 0.16}}, {"sites_apart_Å": 4.09, "energy_above_the_nearest_pair_eV": {"r2SCAN": 0.19}}, {"sites_apart_Å": 4.09, "energy_above_the_nearest_pair_eV": {"r2SCAN": 0.21}}, {"sites_apart_Å": 5.03, "energy_above_the_nearest_pair_eV": {"r2SCAN": 0.38}}]}}, "stable_charges_in_HSE06": [3, 2, 1, 0], "charge_transition_levels": [{"transition": "(+3/+2)", "above_valence_band_eV": {"HSE06": 0.63, "PBE0": 1.02, "r2SCAN": -0.32, "r2SCAN_in_the_large_cell": -0.37}, "below_conduction_band_in_HSE06_eV": 2.35}, {"transition": "(+2/+1)", "above_valence_band_eV": {"HSE06": 0.7, "PBE0": 1.07, "r2SCAN": -0.52, "r2SCAN_in_the_large_cell": -0.56}, "below_conduction_band_in_HSE06_eV": 2.28}, {"transition": "(+1/0)", "above_valence_band_eV": {"HSE06": 1.5, "PBE0": 1.89, "r2SCAN": 0.67, "r2SCAN_in_the_large_cell": 0.66}, "below_conduction_band_in_HSE06_eV": 1.49}], "parts_alone": {"N_O": {"stable_charges_in_HSE06": [5, 4, 0, -1], "charge_transition_levels": [{"transition": "(+5/+4)", "above_valence_band_eV": {"HSE06": 0.19, "PBE0": 0.57, "r2SCAN": -0.74, "r2SCAN_in_the_large_cell": -0.77}, "below_conduction_band_in_HSE06_eV": 2.79}, {"transition": "(+4/0)", "above_valence_band_eV": {"HSE06": 1.05, "PBE0": 1.43, "r2SCAN": -0.01, "r2SCAN_in_the_large_cell": -0.07}, "below_conduction_band_in_HSE06_eV": 1.94}, {"transition": "(0/-1)", "above_valence_band_eV": {"HSE06": 2.12, "PBE0": 2.51, "r2SCAN": 1.29, "r2SCAN_in_the_large_cell": 1.28}, "below_conduction_band_in_HSE06_eV": 0.86}], "levels_of_metastable_charges_between": [{"transition": "(+4/+3)", "above_valence_band_eV": {"HSE06": 1.47, "PBE0": 1.85, "r2SCAN": 0.23, "r2SCAN_in_the_large_cell": 0.19}, "below_conduction_band_in_HSE06_eV": 1.51}, {"transition": "(+3/+2)", "above_valence_band_eV": {"HSE06": 1.02, "PBE0": 1.41, "r2SCAN": 0.13, "r2SCAN_in_the_large_cell": -0.02}, "below_conduction_band_in_HSE06_eV": 1.96}, {"transition": "(+2/+1)", "above_valence_band_eV": {"HSE06": 1.25}, "below_conduction_band_in_HSE06_eV": 1.73}, {"transition": "(+1/0)", "above_valence_band_eV": {"HSE06": 0.44}, "below_conduction_band_in_HSE06_eV": 2.54}]}, "Si_Ga": {"stable_charges_in_HSE06": [1], "charge_transition_levels": []}}, "states": [{"method": "HSE06", "charge": 4, "stable_for_fermi_levels_eV": null, "net_spin_μB": 2, "structure": "One N lies 0.43 Å from a 4-fold site of O, with 1 O at 1.26 Å and 2 Zn at 2.11 Å. One Si lies 0.49 Å from a 5-fold site of Ga, with 4 O at 1.60 to 1.77 Å. A 4-fold site of O is empty, 3.03 Å from the N and 2.47 Å from the Si. Those two atoms are 2.62 Å apart. Of the host's other atoms, these have drawn apart: Zn–O from 1.98 to 2.90 Å and O–Zn from 1.98 to 2.87 Å. Its largest moments, in μB, are 1.31 on N and 0.40 on O.", "energy_eV": {"HSE06": 3327.517}, "of_which_Kumagai_Oba_correction_eV": 2.163}, {"method": "HSE06", "charge": 3, "stable_for_fermi_levels_eV": [0.0, 0.63], "net_spin_μB": 1, "structure": "One N lies 0.75 Å from a 4-fold site of O, with 1 O at 1.33 Å, 1 Si at 1.77 Å and 1 Ga at 2.19 Å. One Si lies 0.54 Å from a 5-fold site of Ga, with 3 O at 1.60 to 1.67 Å and 1 N at 1.77 Å. Those two atoms are 1.77 Å apart. Its largest moments, in μB, are 0.49 on N and 0.40 on O.", "energy_eV": {"HSE06": 3326.325}, "of_which_Kumagai_Oba_correction_eV": 1.093, "nearest_atoms": ["N -0.04 0.80 -0.39", "Si 0.04 -0.80 0.39", "O 0.08 0.25 -1.59", "O -1.34 -1.52 0.00", "O 1.46 -1.51 0.05", "O 0.00 -0.59 2.04", "Ga -1.60 2.32 -0.20", "Zn 1.88 2.42 -0.22", "O -1.57 2.40 -2.10", "Ga -1.62 -1.54 2.62", "O 1.71 2.40 -2.16", "Zn 1.86 -1.54 2.63"], "next_state_found": {"method": "HSE06", "higher_by_eV": {"HSE06": 0.32}, "net_spin_μB": 1, "structure": "One N lies 0.63 Å from a 4-fold site of O, with 1 O at 1.35 Å and 1 Si at 1.77 Å. One Si lies 0.47 Å from a 5-fold site of Ga, with 3 O at 1.61 to 1.64 Å and 1 N at 1.77 Å. Those two atoms are 1.77 Å apart. Of the host's other atoms, these have drawn apart: Zn–O from 1.98 to 2.74 Å and O–Zn from 1.98 to 2.72 Å. Its largest moments, in μB, are 0.61 on N and 0.28 on O."}}, {"method": "HSE06", "charge": 2, "stable_for_fermi_levels_eV": [0.63, 0.7], "net_spin_μB": 0, "structure": "One N lies 0.40 Å from a 4-fold site of O, with 1 O at 1.54 Å, 1 Si at 1.74 Å, 1 Ga at 2.01 Å and 1 Zn at 2.08 Å. One Si lies 0.31 Å from a 5-fold site of Ga, with 4 O at 1.64 to 1.83 Å and 1 N at 1.74 Å. Those two atoms are 1.74 Å apart.", "energy_eV": {"HSE06": 3326.954}, "of_which_Kumagai_Oba_correction_eV": 0.451, "nearest_atoms": ["N 0.00 0.85 -0.20", "Si 0.00 -0.85 0.20", "O 0.03 -0.05 -1.45", "O -1.40 -1.67 0.04", "O 1.43 -1.70 0.05", "O -0.03 -0.79 1.96", "Ga -1.63 2.04 -0.19", "Zn 1.68 2.07 -0.21", "Zn 0.08 1.17 2.61", "O -1.64 2.14 -2.11", "O -1.55 1.99 1.97", "O 1.69 2.16 -2.20", "Ga -1.62 -1.74 2.51"], "next_state_found": {"method": "HSE06", "higher_by_eV": {"HSE06": 0.35}, "net_spin_μB": 0, "structure": "One N lies 0.33 Å from a 4-fold site of O, with 1 O at 1.55 Å, 1 Ga at 1.87 Å and 2 Zn at 2.05 Å. One Si lies 0.47 Å from a 5-fold site of Ga, with 4 O at 1.62 to 1.65 Å. Those two atoms are 2.45 Å apart. Of the host's other atoms, these have drawn apart: Zn–O from 1.98 to 2.73 Å and O–Zn from 1.98 to 2.70 Å."}}, {"method": "HSE06", "charge": 1, "stable_for_fermi_levels_eV": [0.7, 1.5], "net_spin_μB": 1, "structure": "One N lies on a 4-fold site of O, with 1 Si at 1.76 Å, 1 Ga at 1.99 Å and 1 Zn at 2.04 Å. One Si lies on a 5-fold site of Ga, with 3 O at 1.64 to 1.69 Å and 1 N at 1.76 Å. Those two atoms are 1.76 Å apart. Its largest moments, in μB, are 0.82 on N.", "energy_eV": {"HSE06": 3327.655}, "of_which_Kumagai_Oba_correction_eV": 0.112, "nearest_atoms": ["N -0.01 0.86 0.17", "Si 0.01 -0.86 -0.17", "O -1.39 -1.66 0.16", "O 1.41 -1.70 0.18", "O 0.04 -0.78 -1.85", "Ga -1.63 2.01 0.06", "Zn 1.67 2.02 0.01", "O -0.03 -0.78 2.27", "Zn 0.07 1.11 2.74", "O -1.60 1.99 2.21", "O -1.61 2.04 -1.89", "O 1.65 2.05 -1.99"], "next_state_found": {"method": "HSE06", "higher_by_eV": {"HSE06": 0.12}, "net_spin_μB": 1, "structure": "One N lies on a 4-fold site of O, with 1 Ga at 1.86 Å and 2 Zn at 1.92 to 1.93 Å. One Si lies 0.36 Å from a 5-fold site of Ga, with 4 O at 1.63 to 1.66 Å. Those two atoms are 2.81 Å apart. Its largest moments, in μB, are 0.86 on N."}}, {"method": "HSE06", "charge": 0, "stable_for_fermi_levels_eV": [1.5, 2.98], "net_spin_μB": 0, "structure": "One N lies on a 4-fold site of O, with 1 Si at 1.70 Å, 1 Ga at 1.93 Å and 2 Zn at 1.99 to 2.18 Å. One Si lies on a 5-fold site of Ga, with 3 O at 1.65 to 1.69 Å and 1 N at 1.70 Å. Those two atoms are 1.70 Å apart.", "energy_eV": {"HSE06": 3329.152}, "of_which_Kumagai_Oba_correction_eV": 0, "nearest_atoms": ["N -0.01 0.81 0.26", "Si 0.01 -0.81 -0.26", "O -1.36 -1.66 0.14", "O 0.03 -0.84 -1.94", "O 1.38 -1.71 0.14", "Ga -1.57 1.90 0.01", "Zn 1.60 1.93 -0.06", "Zn 0.05 0.99 2.43", "O -1.67 1.97 2.22", "O -0.04 -0.95 2.60", "O -1.63 1.99 -1.97", "O 1.77 2.05 2.37"], "next_state_found": {"method": "HSE06", "higher_by_eV": {"HSE06": 0.23}, "net_spin_μB": 0, "structure": "One N lies on a 4-fold site of O, with 1 Si at 1.85 Å, 1 Ga at 1.87 Å and 2 Zn at 1.95 Å. One Si lies on a 5-fold site of Ga, with 4 O at 1.68 to 1.93 Å and 1 N at 1.85 Å. Those two atoms are 1.85 Å apart."}}], "search": {"charges_tried": [-2, -1, 0, 1, 2, 3, 4], "r2SCAN_relaxations_in_the_small_cell": 386, "r2SCAN_relaxations_in_the_main_cell": 35, "HSE06_relaxations": 25}, "host_crystal": {"lattice": "relaxed in r²SCAN", "primitive_cell_Å": ["6.6339 0.0247 0.0277", "-1.6478 2.8541 0.0000", "1.6985 0.9806 8.6079"], "atoms_Å": ["Ga 1.6543 2.8578 0.0470", "In 1.6927 2.8800 5.5759", "Ga 0.0327 1.9216 2.4968", "O 1.6350 2.8467 2.2002", "O 0.0520 1.9327 0.3436", "O 6.6606 1.9428 4.4664", "O 5.0066 0.9878 6.7130", "Zn 1.6929 0.9774 8.5639", "In 5.0097 2.8923 5.5897", "Zn 3.3403 1.9285 2.5878", "O 5.0529 2.9173 2.3209", "O 3.2680 1.8868 0.2505", "O 3.3670 1.9440 4.5695", "O 1.6662 0.9620 6.5822"], "static_permittivity_in_r2SCAN_xx_yy_zz": [9.2, 9.1, 17.2], "supercells": {"small": {"atoms": 84, "nearest_image_Å": 9.9}, "main": {"atoms": 168, "nearest_image_Å": 13.2, "matrix": [[-2, -3, 1], [0, 3, -1], [-1, -3, -1]], "k_point": [0.147, 0.187, -0.292]}, "large": {"atoms": 336, "nearest_image_Å": 17.3}}}, "notes_on_the_results": {"notes_with_values_in_HSE06_unless_they_name_another_method": ["N_O(+5) moves, in r²SCAN, by +0.27 eV in the large cell, so its energy isn't converged with the size.", "N_O(+5) has a charge correction of 3.1 eV, so its energy is less sure.", "N_O(+5) fits a point charge poorly, so its correction may be off by 0.3 eV, by a rough estimate.", "N_O(+4) moves, in r²SCAN, by +0.24 eV in the large cell, so its energy isn't converged with the size.", "N_O(+4) fits a point charge poorly, so its correction may be off by 0.2 eV, by a rough estimate.", "N_O(+2) has more of the host's atoms off their sites than at -1, so its further carriers may be held by the rearranged host as much as by the defect."]}, "run_times": ["search of many r²SCAN relaxations, four at a time, in the small cell, 10 runs (84 atoms): 936 to 2,412 s each on 16 vCPUs (AMD EPYC).", "r²SCAN relaxation, in the main cell, 41 runs: 76 to 571 s each on 8 vCPUs (AMD EPYC, Intel Xeon).", "HSE06 band edges, in the primitive cell (14 atoms): 20 s on 32 vCPUs (AMD EPYC).", "r²SCAN band edges, in the primitive cell, 2 runs (14 atoms): 8 to 75 s each on 32 vCPUs (AMD EPYC).", "HSE06 relaxation, in the main cell, 26 runs: 7 to 27 s each on one H100.", "r²SCAN relaxation, in the large cell: 64 s on 32 vCPUs (AMD EPYC).", "r²SCAN relaxation, in the large cell, 4 runs: 7 to 13 s each on one H100.", "PBE0 relaxation, in the main cell, 5 runs: 6 to 13 s each on one H100.", "PBE0 band edges, in the primitive cell (14 atoms): 19 s on 32 vCPUs (AMD EPYC)."]}